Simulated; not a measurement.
{"material": "rock-salt MgO with 4 Be for Mg in 16 formula units, with its cations in a quasi-random order, stress-free", "wanted": "its permittivity, soft modes and gap, as a capacitor's dielectric", "series": ["rock-salt MgO with n times 1 Be for Mg, with its cations in a quasi-random order, stress-free: the share changes", "rock-salt MgO with 4 M for Mg in 16 formula units, with its cations in a quasi-random order, stress-free: M changes", "rock-salt MO with 4 Be for M in 16 formula units, with its cations in a quasi-random order, stress-free: M changes"], "method": "Plane-wave PAW DFT in VASP 6.6.1 (a patched build, r10), at 0 K and without spin, in a neutral periodic cell, Mg₁₂Be₄O₁₆. It has a cutoff of 600 eV, mostly the GW potentials, a correction for Pulay stress, and 16 k-points, moved a quarter of a step off Γ. Its cations' order is the one in that cell whose pair correlations are nearest to a random alloy's. The learned potential PET-MAD searched for distortions from 198 shaken starts, and PBEsol relaxed its lowest 3 minima and went on from the lowest. As each Be can leave its site in many ways, the stress-free cell at first had three searches, of which a later one replaced the first only if PBEsol put it 3 meV per formula unit lower. As the cell repeats, its added Be atoms form endless rows of sites under 4 Å apart. Each functional relaxed the atoms and the lattice itself, and went on downhill wherever a vibration at Γ was unstable, alone or with a strain, whose stiffness was taken from the learned potential. So only distortions with this cell's period were tried. PBEsol then relaxed the cell again from the lowest minimum of at least eight more searches, each four times as long as the first and from another seed. None ended in another form of this phase that was clearly lower. Lower forms may remain. Force constants are by central differences: along all 93 directions in PBEsol, and along the soft and polar ones (9 in r²SCAN+rVV10 and 11 in the LDA) in the others, with PBEsol's between the rest. Optical permittivities and Born charges are by perturbation theory, which VASP doesn't have for meta-GGAs. So each permittivity that is labelled r²SCAN+rVV10 has that functional's structure and forces, but PBEsol's optical part and Born charges on that structure. For fields of 1 MV/cm, the atoms are relaxed at fixed strain under the field's forces on their zero-field Born charges, with the symmetry that the field leaves. Gaps are on a finer mesh through Γ. A hybrid's is for the r²SCAN+rVV10 structure, as PBEsol's gap there plus the hybrid's change from it on a coarse mesh. The dielectric-dependent hybrid is PBE0 with its share of exact exchange set to 1 over PBEsol's mean optical permittivity there.", "definitions": "Permittivities are relative and at fixed strain, for one domain with classical ions at 0 K, and have no part from moving walls, hopping defects or carriers. a, b and c are the conventional axes of the ideal rock-salt structure, as this cell deforms them. Where it shears them, values along a, b and c are along the three perpendicular directions that lie nearest to them. A mean is a third of the trace. A numerical range is for every force constant being 0.1 eV/Å² stiffer or softer, and a permittivity is given as over a value where a direction that carries a dipole is too flat to resolve. The permittivity between two fields is the change in electric displacement over the change in field, each applied to the relaxed cell. An axis's soft mode is the lowest transverse vibration that gives at least a tenth of the ions' permittivity along it, or else the one that gives most. Where several give about a tenth, a slight change in the forces can change which that is. A negative frequency is an imaginary one. A polar distortion is one that allows a polarisation which the ions on their ideal sites wouldn't, and may be only a dopant's off-centring. Shifts are from the nearest ideal sites, less the anions' mean shift. Their polarisation has no part from the electrons, and includes that of the atoms that move around a dopant or vacancy, which isn't ferroelectricity. Space groups hold within 0.012 Å, and coordinations are Hoppe's effective ones. A cell's framework is the bonds of the cations on Mg's sites, up to 1.3 times each one's mean length. The cell counts as its phase while it keeps most of the ideal framework's bonds, gains few others, and keeps roughly its shape, so it may be tilted, distorted, or rebuilt around a dopant.", "known_errors": ["Against measurements, where the first method is judged by marks that were set beforehand. In these checks alone, a cell with any polar distortion counts as having a 1/ε of 0, since none of the measured crystals is ferroelectric.", "1/ε of rock-salt oxides at room temperature, in r²SCAN+rVV10, PBEsol and the LDA: 4 values are off by a mean 20%, 32% and 29%, or with signs −18%, −32% and −27% (mark 20%). That passes.", "1/ε between undoped oxides or their axes, in r²SCAN+rVV10, PBEsol and the LDA: 20 changes are off by 23%, 24% and 26% of their mean size (mark 50%); the sign is right in 20, 20 and 20 of 20 (mark 80%). That passes. Scored again afterwards, with each polar cell's own permittivity: 20 changes are off by 24%, 26% and 26% of their mean size; the sign is right in 20, 19 and 20 of 20.", "1/ε with doping or alloying, in rutile, perovskites and MgO, where Al in rutile has only a sign, in r²SCAN+rVV10, PBEsol and the LDA: 7 changes are off by 132%, 122% and 136% of their mean size (mark 50%); the sign is right in 8, 5 and 7 of 10 (mark 80%). That misses. Scored again afterwards, with each polar cell's own permittivity: 7 changes are off by 62%, 72% and 63% of their mean size; the sign is right in 8, 6 and 7 of 10.", "The permittivity in a field has no check against measurements for such oxides.", "Undoped oxides' soft modes at room temperature, in r²SCAN+rVV10, PBEsol and the LDA: 11 values are off by a mean 17%, 27% and 15%, or with signs −14%, −27% and −9% (mark 15%). That misses.", "Undoped oxides' lattice constants at room temperature, in r²SCAN+rVV10, PBEsol and the LDA: 12 values are off by a mean 0.2%, 0.3% and 1.2%, or with signs −0.2%, −0.3% and −1.2% (mark 0.5%). That passes.", "Undoped oxides' optical permittivity, which for the first method is PBEsol's on its structure, in r²SCAN+rVV10, PBEsol and the LDA: 7 values are off by a mean 15%, 16% and 15%, or with signs 15%, 16% and 15% (mark 10%). That misses.", "Undoped oxides' gaps, mostly optical ones, in HSE06, the dielectric-dependent hybrid, r²SCAN+rVV10, PBEsol and the LDA: 18 values are off by a mean 8%, 6%, 29%, 42% and 40%, or with signs −2.6%, 3.0%, −29%, −42% and −40% (mark 10%); 11 changes are off by 38%, 20%, 38%, 48% and 43% of their mean size (mark 50%); the sign is right in 10, 11, 10, 9 and 10 of 11 (mark 80%). That passes.", "Measured films of about Mg₁₃Be₃O₁₆ have a permittivity of 18 (Lee and others), nearly twice MgO's, which this method misses: r²SCAN+rVV10 gives about 9.6, against MgO's 9.5.", "A finer k-mesh moved a soft mode's force constant by up to 0.1 eV/Å² in rutile, anatase and SrTiO₃, which is about 3% of a permittivity of 100, and 30% of one of 1,000. Equivalent axes can differ by as much. Four cases were repeated whole on finer meshes, which moved their gaps by under 1%.", "In the first 63 repeats in Quantum ESPRESSO, with other potentials, PBEsol's 1/ε differed by a median 3%. Soft crystals differed more: KTaO₃'s permittivity was about 330 here and 2,500 there, and BaO's 109 and 75.", "A doped cell is one arrangement, and not an average over them. So the arrangement, and the cell's shape, can decide the sign of a change, and of a trend with the share.", "The learned potential slightly favours polar forms. Of the first 135 cells that were searched again from another seed, two ended lower, by 1 and 4 meV per formula unit. "], "static_permittivity_along_a_b_c": {"r²SCAN+rVV10": [9.64, 9.22, 9.95], "PBEsol": [10.3, 9.81, 10.6], "LDA": [9.93, 9.44, 10.0]}, "mean_static_permittivity": {"r²SCAN+rVV10": 9.6, "PBEsol": 10.2, "LDA": 9.8}, "principal_static_permittivities": {"r²SCAN+rVV10": [8.69, 9.09, 11.0], "PBEsol": [9.16, 9.58, 12.0], "LDA": [8.73, 9.04, 11.6]}, "optical_permittivity_along_a_b_c": {"PBEsol on the r²SCAN+rVV10 structure": [3.18, 3.17, 3.17], "PBEsol": [3.2, 3.19, 3.19], "LDA": [3.15, 3.14, 3.14]}, "along c (the most polarisable axis in PBEsol)": {"static_permittivity's_numerical_range": {"r²SCAN+rVV10": [9.87, 10.0], "PBEsol": [10.5, 10.7], "LDA": [9.95, 10.1]}, "permittivity_between_fields_of_±1_MV_per_cm": {"r²SCAN+rVV10": 9.95, "PBEsol": 10.6, "LDA": 10.0}, "polarisation_gained_in_each_field_uC_per_cm2": {"r²SCAN+rVV10": [0.79, 0.79], "PBEsol": [0.85, 0.85], "LDA": [0.8, 0.8]}, "energy_stored_in_each_field_J_per_cm3": {"r²SCAN+rVV10": [0.39, 0.4], "PBEsol": [0.43, 0.42], "LDA": [0.4, 0.4]}}, "soft_mode_along_a_b_c_per_cm": {"r²SCAN+rVV10": [393, 393, 400], "PBEsol": [383, 383, 424], "LDA": [387, 387, 397]}, "its_share_of_the_ions'_permittivity": {"r²SCAN+rVV10": [0.09, 0.13, 0.07], "PBEsol": [0.1, 0.08, 0.07], "LDA": [0.1, 0.18, 0.07]}, "the_cell's_lowest_and_highest_optical_vibration_per_cm": {"PBEsol": [168, 946]}, "gap_eV": {"r²SCAN+rVV10": 5.51, "PBEsol": 4.5, "LDA": 4.85, "HSE06": 6.49, "dielectric-dependent hybrid": 7.9}, "dielectric-dependent_hybrid's_share_of_exact_exchange": 0.315, "space_group": {"r²SCAN+rVV10": "P1, whose arrangement is itself polar", "PBEsol": "P1, whose arrangement is itself polar", "LDA": "P1, whose arrangement is itself polar"}, "a_b_c_A": {"r²SCAN+rVV10": [4.151, 4.143, 4.178], "PBEsol": [4.168, 4.163, 4.197], "LDA": [4.115, 4.114, 4.143]}, "angles_deg": {"r²SCAN+rVV10": [91.5, 91.4, 88.5], "PBEsol": [91.4, 91.3, 88.6], "LDA": [91.4, 91.2, 88.7]}, "volume_per_formula_unit_A3": {"r²SCAN+rVV10": 17.94, "PBEsol": 18.19, "LDA": 17.52}, "mean_polar_shift_of_Mg_along_a_b_c_A": {"r²SCAN+rVV10": [-0.05, -0.045, 0.073], "PBEsol": [-0.051, -0.046, 0.074], "LDA": [-0.047, -0.043, 0.068]}, "polarisation_of_the_ions'_shifts_by_formal_charges_uC_per_cm2": {"r²SCAN+rVV10": 51.8, "PBEsol": 50.6, "LDA": 49.7}, "what_explains_them_in_r²SCAN+rVV10": {"by_element": {"Be": {"mean_bond_A": 1.593, "shortest_bond_A": 1.548, "coordination": 2.9, "largest_shift_A": 0.95, "mean_PBEsol_born_charge_along_a_b_c_e": [1.87, 1.85, 1.82]}, "Mg": {"mean_bond_A": 2.079, "shortest_bond_A": 1.969, "coordination": 5.8, "largest_shift_A": 0.25, "mean_PBEsol_born_charge_along_a_b_c_e": [1.97, 1.97, 1.98]}, "O": {"largest_shift_A": 0.3, "mean_PBEsol_born_charge_along_a_b_c_e": [-1.95, -1.94, -1.94]}}, "framework's_bonds": {"ideal": 96, "lost": 12, "new": 0}, "valence_edge": {"over_the_mean_potential_at_the_oxygen_cores_eV": 121.52, "elements'_shares": {"O": 0.97}}, "conduction_edge": {"over_the_mean_potential_at_the_oxygen_cores_eV": 127.03, "elements'_shares": {"O": 0.51, "Mg": 0.33, "Be": 0.16}}}, "changes": {"from": "rock-salt MgO, stress-free", "1000 over the mean static permittivity": {"r²SCAN+rVV10": -1.6, "PBEsol": -1.4, "LDA": -4.3, "methods_agree_on_the_sign": "yes"}, "the permittivity between fields of ±1 MV/cm along the most polarisable axis": {"r²SCAN+rVV10": 0.48, "PBEsol": 0.5, "LDA": 0.6, "methods_agree_on_the_sign": "yes"}, "the gap, in eV": {"r²SCAN+rVV10": -0.24, "PBEsol": -0.15, "LDA": -0.19, "HSE06": -0.17, "dielectric-dependent hybrid": -0.21, "methods_agree_on_the_sign": "yes"}}, "r²SCAN+rVV10_structure": {"cell_A": [[4.154, 4.141, 4.075], [4.252, 4.249, -4.28], [-4.048, 4.142, -4.183]], "fractional_positions": {"Be": "0.2250 0.9209 0.7448; 0.9968 0.9146 0.9790; 0.9861 0.6458 0.7494; 0.7593 0.3907 0.7654", "Mg": "0.0095 0.2615 0.2434; 0.2509 0.2344 0.0048; 0.0000 0.4956 0.4968; 0.4898 0.2496 0.7561; 0.2597 0.5040 0.2473; 0.2539 0.7644 0.4918; 0.5077 0.0064 0.5128; 0.7638 0.0123 0.2529; 0.7650 0.2455 0.5060; 0.5058 0.7677 0.2567; 0.4987 0.5087 0.9989; 0.7325 0.7627 0.9917", "O": "0.0129 0.0178 0.5013; 0.9742 0.2794 0.7473; 0.0026 0.5215 0.9868; 0.5168 0.0089 0.0191; 0.2704 0.0061 0.2687; 0.5190 0.5025 0.5231; 0.0097 0.7744 0.2230; 0.2257 0.5177 0.7476; 0.2499 0.2786 0.4866; 0.5093 0.2629 0.2532; 0.7559 0.0108 0.7647; 0.4580 0.7880 0.7547; 0.2342 0.7857 0.9869; 0.7473 0.5137 0.2470; 0.7384 0.2838 0.9837; 0.7714 0.7632 0.5085"}}, "run_times": ["a search with the learned potential PET-MAD, 5 runs (8 to 32 atoms): 26 to 276 s each on 16 vCPUs (AMD EPYC).", "a search with the learned potential PET-MAD, 17 runs (32 atoms): 120 to 281 s each on 32 vCPUs (AMD EPYC, Intel Xeon).", "PBEsol relaxation in VASP, 17 runs (32 atoms): 38 to 152 s each on 32 vCPUs (AMD EPYC, Intel Xeon).", "PBEsol forces on displaced atoms in VASP, 14 runs (32 atoms): 299 to 779 s each on 32 vCPUs (AMD EPYC, Intel Xeon).", "r²SCAN+rVV10 relaxation in VASP, 7 runs (32 atoms): 171 to 549 s each on 32 vCPUs (AMD EPYC, Intel Xeon).", "PBEsol permittivity and Born charges by perturbation theory in VASP, 2 runs (32 atoms): 273 to 276 s each on 32 vCPUs (AMD EPYC).", "r²SCAN+rVV10 forces on displaced atoms in VASP, 6 runs (32 atoms): 244 to 558 s each on 32 vCPUs (AMD EPYC).", "LDA relaxation in VASP, 7 runs (32 atoms): 45 to 156 s each on 32 vCPUs (AMD EPYC, Intel Xeon).", "LDA forces on displaced atoms in VASP, 3 runs (32 atoms): 196 to 380 s each on 32 vCPUs (AMD EPYC).", "r²SCAN+rVV10 relaxation under constant forces in VASP, 2 runs (32 atoms): 285 to 398 s each on 32 vCPUs (AMD EPYC).", "PBEsol relaxation under constant forces in VASP, 2 runs (32 atoms): 95 to 648 s each on 32 vCPUs (AMD EPYC).", "LDA permittivity and Born charges by perturbation theory in VASP (32 atoms): 254 s on 32 vCPUs (AMD EPYC).", "LDA relaxation under constant forces in VASP, 2 runs (32 atoms): 88 to 95 s each on 32 vCPUs (AMD EPYC).", "r²SCAN+rVV10 levels on a fine mesh in VASP (32 atoms): 129 s on 32 vCPUs (AMD EPYC).", "PBEsol levels on a fine mesh in VASP, 4 runs (32 atoms): 66 to 128 s each on 32 vCPUs (AMD EPYC, Intel Xeon).", "LDA levels on a fine mesh in VASP (32 atoms): 64 s on 32 vCPUs (Intel Xeon).", "HSE06 single point in VASP, 5 runs (8 to 32 atoms): 30 to 606 s each on 32 vCPUs (AMD EPYC, Intel Xeon).", "dielectric-dependent hybrid single point in VASP (32 atoms): 400 s on 32 vCPUs (AMD EPYC).", "PBEsol relaxation in VASP, 4 runs (8 to 16 atoms): 9 to 29 s each on 16 vCPUs (AMD EPYC, Intel Xeon).", "PBEsol forces on displaced atoms in VASP (16 atoms): 86 s on 16 vCPUs (AMD EPYC).", "r²SCAN+rVV10 relaxation in VASP, 2 runs (8 to 16 atoms): 57 to 439 s each on 16 vCPUs (AMD EPYC, Intel Xeon).", "PBEsol permittivity and Born charges by perturbation theory in VASP (16 atoms): 111 s on 16 vCPUs (Intel Xeon).", "r²SCAN+rVV10 forces on displaced atoms in VASP (16 atoms): 383 s on 16 vCPUs (AMD EPYC).", "LDA relaxation in VASP, 2 runs (8 to 16 atoms): 5 to 36 s each on 16 vCPUs (Intel Xeon).", "LDA forces on displaced atoms in VASP (16 atoms): 42 s on 16 vCPUs (AMD EPYC).", "PBEsol levels on a fine mesh in VASP, 2 runs (8 to 16 atoms): 25 to 38 s each on 16 vCPUs (AMD EPYC, Intel Xeon)."]}